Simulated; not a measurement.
{"formula": "AgNiCo4S8", "space_group": "F-43m", "property": "magnetic ground state among collinear orders", "method": {"name": "r²SCAN", "program": "dft", "known_error": "On metals of V to Ni other than oxides and halides in our tests, it told rightly whether a magnet has a net moment or is an antiferromagnet in 82 of 96, made strong magnets' net moments 14% too large on average, and gave moments to 13 of 22 that have no magnetic order. Its competing phases and elements may have used any of our builds. Put on one zero, their energies agreed within 0.13 meV per atom in nine of ten, but about one magnetic run in fifty ended in another state."}, "notes": ["The moments are spins alone, and a site's is that within a sphere whose radius is about 0.4 of its atom's shortest bond.", "A label such as S1 counts that element's sites, in the structure's order.", "Plain r²SCAN's moments in the antiferromagnetic metals that we tested were about right where the measured ones are large, but 1 to 2 μB too high where those are about 2 μB or less. Plain r²SCAN also gives moments, small or large, to many metals that have no magnetic order.", "Without a U, r²SCAN can turn an insulating sulfide or selenide with moments into a metal, as r²SCAN did GaV₄S₈ in our tests, though most such metals had no gap in HSE06 either."], "caution": "Some of these results are doubtful; see the notes after them.", "values": {"magnetic_order": "antiferromagnetic", "kind_of_order_is_decided_in_this_method": true, "net_moment_μB_per_formula_unit": 0.0, "site_moments_μB": {"Ni": [1.03, -1.03], "Co": [0.04, -0.04, 0.02, -0.02], "S1": [0.06, -0.06]}, "list_of_orders": [{"order": "the ground state's order (spins opposed in half of the Ni–Ni pairs at 6.74 Å)", "energy_meV_per_magnetic_atom": -48}, {"order": "spins opposed in 2/3 of the Ni–Ni pairs at 6.74 Å", "energy_meV_per_magnetic_atom": -18.8}, {"order": "parallel spins (0.8 μB on Ni)", "energy_meV_per_magnetic_atom": 0}, {"order": "no moments", "energy_meV_per_magnetic_atom": 44}]}, "structure": {"cell": {"a": 9.554}, "sites": [["Ag", "4a", 0, 0, 0], ["Ni", "4c", 0.25, 0.25, 0.25], ["Co", "16e", 0.6261, 0.6261, 0.6261], ["S", "16e", 0.3856, 0.3856, 0.3856], ["S", "16e", 0.8567, 0.8567, 0.8567]], "relaxed_in": "r²SCAN", "starting_structure": "a calculated one, made by putting other elements into a structure from the Materials Project or the Crystallography Open Database and relaxing it with the learned potential PET-OMat"}, "ground_state": {"method": "r²SCAN", "program": "dft", "energy_above_hull_meV_per_atom": 29}, "notes_on_the_results": {"notes": ["By their coarse meshes of k-points, the list's energies can be several meV off.", "Spins are opposed in half of the Ni–Ni pairs at 6.76 Å and in all at 9.55 Å. The spins form alternating (111) layers, 5.5 Å apart.", "This is the lowest state found from 22 collinear starts. The list's distances and energies, per Ni, are from rougher runs with fewer k-points, on the structure relaxed from parallel spins. With the two compared states relaxed and with the full k-points, this state lies 55 meV per Ni below parallel spins."]}}